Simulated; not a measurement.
{"formula": "Ac3Mg2TaO9", "space_group": "P-3m1", "property": "relaxed structure and formation energy", "method": {"name": "r²SCAN", "program": "dft", "known_error": "On oxides and halides in our tests, it missed measured formation enthalpies by 0.07 eV per atom and volumes by 1% on average."}, "notes": ["A learned potential took the relaxation's first steps, and DFT finished it. No distortion of lower symmetry was looked for, except any that an order of spins or orbitals brings, so the crystal may be unstable against one.", "The values with spin–orbit coupling rest on a further run, with no atom moved. All the others leave it out.", "The hull is built from a list of measured and predicted phases of these elements, in the same method. Most of those were relaxed by a learned potential and then loosely by DFT, which in a few left the potential's cell as it was.", "In our tests the cohesive energies of 22 transition metals missed by 0.4 eV per atom on average, and a compound carries its elements' errors in proportion.", "A label such as Ac1 counts that element's sites, in the structure's order.", "The formation energy is relative to hcp Mg, fcc Ac, bcc Ta and O₂ molecules.", "Our list of phases has no other structure of this formula, so none was compared.", "Actinium has no stable isotope, so this crystal is radioactive.", "In a wide-gap oxide of Ti, V, Nb, Ta, Mo or W, the gap in r²SCAN is typically 0 to 15% below the measured edge of absorption, by our tests.", "With spin–orbit coupling a gap in r²SCAN is usually too narrow, so it needn't be nearer the real one than the gap without."], "structure": {"cell": {"a": 5.684, "c": 7.001}, "sites": [["Mg", "2d", "1/3", "2/3", 0.1691], ["Ac", "1a", 0, 0, 0], ["Ac", "2d", "1/3", "2/3", 0.7083], ["Ta", "1b", 0, 0, 0.5], ["O", "3e", 0.5, 0, 0], ["O", "6i", 0.1621, 0.8379, 0.3344]], "relaxed_in": "r²SCAN", "before_relaxation": {"source": "a calculated one from the Alexandria database", "space_group": "P-3m1", "cell": {"a": 5.727, "c": 7.055}, "sites": [["Mg", "2d", "1/3", "2/3", 0.1707], ["Ac", "1a", 0, 0, 0], ["Ac", "2d", "1/3", "2/3", 0.712], ["Ta", "1b", 0, 0, 0.5], ["O", "3e", 0.5, 0, 0], ["O", "6i", 0.1618, 0.8382, 0.3334]]}}, "values": {"formation_energy_eV_per_atom": -3.432, "energy_above_hull_meV_per_atom": 0, "cohesive_energy_eV_per_atom": 6.6, "band_gap_eV": 3.98, "gap_is_direct": true, "least_direct_gap_eV": 3.98, "density_g_per_cm3": 8.94, "volume_Å3_per_atom": 13.06, "magnetic_order": "none", "formation_energy_with_spin_orbit_eV_per_atom": -3.426, "band_gap_with_spin_orbit_eV": 3.86, "least_direct_gap_with_spin_orbit_eV": 3.86, "dimensions_of_bonding": 3, "is_polar": false, "nearest_neighbours_Å": {"Ta–O": 1.97, "Mg–O": 2.02, "Ac–O": 2.62}, "neighbours": {"Mg": "6 O (3 at 2.02 and 3 at 2.04 Å) [MgO₆ octahedron]", "Ac1": "12 O (6 at 2.83 and 6 at 2.84 Å) [AcO₁₂ cuboctahedron]", "Ac2": "12 O (3 at 2.62, 6 at 2.86 and 3 at 3.11 Å) [AcO₁₂ cuboctahedron]", "Ta": "6 O at 1.97 Å [TaO₆ octahedron]", "O1": "2 Mg at 2.02 Å (180° apart) and 4 Ac (2 at 2.62 and 2 at 2.84 Å)", "O2": "1 Ta at 1.97 Å, 1 Mg at 2.04 Å and 4 Ac (1 at 2.83, 2 at 2.86 and 1 at 3.11 Å)"}, "shortest_distances_of_other_pairs_Å": {"Mg–Ac": 3.23, "Ac–Ta": 3.5, "Ac–Ac": 3.87}, "lowest_mixture_of_other_formulas": [{"formula": "Ac3TaO7", "space_group": "Cmcm", "share_of_atoms": 0.733, "formation_energy_eV_per_atom": -3.598, "structure_is_by_analogy": true}, {"formula": "MgO", "space_group": "Fm-3m", "share_of_atoms": 0.267, "formation_energy_eV_per_atom": -2.973, "structure_is_from": "the Materials Project"}], "energy_above_that_mixture_meV_per_atom": -1}, "notes_on_the_results": {"notes": ["Through its 6 O, Mg shares faces with 8 Ac, and corners with 3 Mg (Mg–O–Mg 180°) and 3 Ta. Through its 12 O, Ac1 shares faces with 6 Mg, 6 Ac and 2 Ta, and corners with 12 Ac. Through its 12 O, Ac2 shares faces with 5 Mg, 6 Ac and 3 Ta, and corners with 12 Ac. Through its 6 O, Ta shares faces with 8 Ac, and corners with 6 Mg.", "No moments survive from a start with parallel spins.", "The band gap is direct, at Γ."]}, "run_times": {"relaxation_and_ground_state": ["The learned potential PET-MAD, first guess at the structure, which DFT may not use (15 atoms): 10 s on 4 vCPUs (AMD EPYC).", "r²SCAN single point, 3 runs (15 atoms): from 8 s (36 k-points) to 41 s (4×4×4 k-mesh, spin-polarised) on 4 vCPUs (Intel Xeon), summing to 77 s.", "r²SCAN relaxation (15 atoms, 4×4×4 k-mesh, 8 steps): 87 s on 4 vCPUs (Intel Xeon).", "r²SCAN single point with band energies, 2 runs (15 atoms, 4×4×4 k-mesh): 16 s (bands at 3 k-points) and 21 s (bands at 38 k-points) on 4 vCPUs (Intel Xeon).", "r²SCAN+SOC single point with band energies, 2 runs (15 atoms, 36 k-points): 37 s (bands at 8 k-points) and 2.5 min (with a search for the band edges over many further k-points) on 16 vCPUs (Intel Xeon).", "Together these used 65 vCPU-minutes."]}}